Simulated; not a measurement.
{"formula": "YZnSn2", "space_group": "P4/nmm", "property": "orbital make-up of the electronic states", "method": {"name": "r²SCAN, with Löwdin's projections of the states", "program": "our DFT code", "known_error": "In our tests on 61 crystals, our DFT code and VASP agreed within 0.05 eV on a centre and 1 point on a share nine times in ten, but another choice of orbitals often changes a share by 10 to 60% of itself, and typically moves a centre by 0.1 eV, or by 0.3 for an early metal's d and 0.7 for a metal's p."}, "notes": ["Our DFT code projects the states on free atoms' orbitals, made orthogonal by Löwdin's method, and our own script averages over energy, so counts and shares are approximate.", "A shell's centre is the mean energy of the middle 80% of its filled states, over all its element's atoms, and its marks are the means around their 10% and 90% points. Its count includes its share of the bonds, so a formally empty shell has one too.", "In our tests against measurement (in arXiv:1505.05245 and arXiv:2007.11150), r²SCAN put the d states of Zn and Cd 1.6 to 3.2 eV too high.", "Energies are from the Fermi level, and states are counted down to −17 eV. A shell may have gaps between its marks, so its centre is a mean and needn't be a level. Weight in a distant band can pull a mark far out, and the centre too.", "Densities of states are of both spins, and are converged to about 5%, except beside narrow peaks and in dips. Those at the Fermi level are averaged over about 0.1 eV, so beside a steep edge they take in its tail.", "The rest of the states lies in shells that aren't named, such as most elements' outer s, or in no orbital, as between the atoms. Most metals' empty p shells aren't projected on, so their neighbours' counts and shares take in part of that weight.", "The d shell of Y is wide enough to take in part of the neighbours' states, so its weight in the filled states and at the Fermi level can be too high.", "These states are calculated without spin–orbit coupling, which would split Sn 5p.", "The remaining notes are on the crystal's structure and ground state.", "r²SCAN puts grey tin, the reference for Sn, about 0.1 eV per atom too far below white tin, the metal (against the real difference in Mehl et al., arXiv:2010.07168). So a metal's formation energy can be about 0.1 eV too high for each Sn atom, as our fit to measured intermetallics also finds, with a wide scatter. That changes its energy above the hull only where elemental Sn is a competing phase."], "values": {"filled_shells": {"Y 4d": {"electrons_per_atom": 2.4, "centre_eV": -2.29, "lower_mark_eV": -7.0, "upper_mark_eV": -0.4}, "Zn 3d": {"electrons_per_atom": 10.0, "centre_eV": -7.76, "lower_mark_eV": -8.1, "upper_mark_eV": -7.4}, "Sn 5s": {"electrons_per_atom": 1.5, "centre_eV": -7.36, "lower_mark_eV": -9.6, "upper_mark_eV": -3.3}, "Sn 5p": {"electrons_per_atom": 2.9, "centre_eV": -2.69, "lower_mark_eV": -6.6, "upper_mark_eV": -0.7}}, "states_at_the_fermi_level_per_eV_per_atom": 0.39, "mean_states_per_eV_per_atom_in_ranges_from_the_fermi_level": {"−1.5 to 0 eV": 0.48, "−0.3 to 0 eV": 0.42, "0 to 0.3 eV": 0.35, "0 to 1.5 eV": 0.27}, "shares_at_the_fermi_level_percent": {"Sn 5p": 45, "Y 4d": 39, "Sn 5s": 5, "Zn 3d": 1, "the rest": 10}, "states_at_the_fermi_level_per_eV_per_atom_of_its_element": {"Y 4d": 0.62, "Zn 3d": 0.01, "Sn 5s": 0.04, "Sn 5p": 0.35}}, "structure": {"origin_choice": 2, "cell": {"a": 4.334, "c": 9.9}, "sites": [["Y", "2c", 0.25, 0.25, 0.2497], ["Zn", "2a", 0.75, 0.25, 0], ["Sn", "2b", 0.75, 0.25, 0.5], ["Sn", "2c", 0.25, 0.25, 0.8224]], "relaxed_in": "r²SCAN", "starting_structure": "a calculated one from the Materials Project"}, "ground_state": {"method": "r²SCAN", "program": "our DFT code", "energy_above_hull_meV_per_atom": 32, "magnetic_order": "none"}, "notes_on_the_results": {"notes": ["Within 1.5 eV of the Fermi level the density of states, per eV and atom and averaged over about 0.1 eV, is highest (0.55) at −0.75 eV. Within 1.5 eV of the Fermi level it is lowest (0.22) at +0.80 eV."]}, "run_times": {"this_property": ["Our DFT code, r²SCAN single point with density of states (8 atoms, 256 k-points, 1,575-point k-mesh for the density of states): 9 s on 16 vCPUs (AMD EPYC)."]}}